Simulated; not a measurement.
{"material": "amorphous SiO₂/largely crystalline HfO₂ with an oxide layer of 50% Tb and 50% Tm", "family": "dipole layers between amorphous silica and largely crystalline hafnia", "design": {"dopant": "Tb", "codopant": "Tm", "share": 50}, "added_cations_1e14_per_cm2": {"Tb": 3.63, "Tm": 3.63}, "method": "Learned potentials made this structure. NEP89 quenched the two films, and PET-MAD relaxed them, and then, with every mass set to 25 u, melted the middle of the stack at 5000 K, held it at 3200 K for 4.5 ps, cooled it to 1400 K in 9 ps and then to 100 K, and relaxed it. r²SCAN in our DFT code at 500 eV (PAW, Γ point, dipole correction) then relaxed it for up to 12 steps, towards 0.12 eV/Å. Atoms tagged 0 stayed where the potentials put them, and those tagged 2 moved as one body. The undoped stacks' and crystalline oxides' values were calculated beforehand in our DFT code, with the same PAW files. A threshold shift is the vacuum step of a blank, which is the same stack with a layer of HfO₂, less this stack's. The learned potential is poor for open 4f shells, so it melted Y in place of Tb, and only the DFT relaxation tells the two apart. There Tb is trivalent, with its 4f electrons held in the core, so their levels are left out of the gap. The learned potential is poor for open 4f shells, so it melted Lu in place of Tm, and only the DFT relaxation tells the two apart. There Tm is trivalent, with its 4f electrons held in the core, so their levels are left out of the gap.", "check_against_measurements": "This method missed its check: for six elements, differences between mean shifts were 0.32 V off, where 0.25 was allowed and predicting no change gives 0.44. That supports a large change's direction, and not its size. The other quantities are unchecked. No measured shift was compared for Tb. No measured shift was compared for Tm.", "limits": "There is no silicon channel, gate metal or fixed charge, and the layer was put at the interface by hand. The potentials have no explicit long-range electrostatics. PET-MAD's energies favour large dipoles more than r²SCAN's do, so it probably exaggerates differences between layers. The slab's free faces can set its gap. The melt's height is fixed by an assumed volume for each oxide, which the added thickness mostly repeats.", "note": "This is one small glass. Its step scatters from glass to glass by 0.6 to 1.2 V, depending on the layer, so only the mean of many is a prediction. A state's shares are as our DFT code divides it among the atoms, and another division would give other shares.", "caution": "Some of these results are doubtful; see the notes after them.", "zero_of_the_shifts": "The blank only adds HfO₂ to HfO₂, which should shift nothing, yet its vacuum step lies 0.26 ± 0.05 V from that of the stack with no layer, for an unknown cause. So the zero of these shifts is unsure by about that much, and those from the blank were mostly more negative than the measured ones.", "threshold_shift_of_all_cells_V": {"mean": -0.295, "standard_error": 0.077, "cells": 128, "mean_from_the_stack_with_no_layer": -0.03}, "r2SCAN": {"vacuum_step_hafnia_less_silica_eV": -0.787, "slab_gap_eV": 4.291, "highest_filled_state_shares": {"Si": 0.02, "O": 0.93, "Hf": 0.0, "Tb": 0.05, "Tm": 0.0}, "lowest_empty_state_shares": {"Si": 0.12, "O": 0.62, "Hf": 0.09, "Tb": 0.1, "Tm": 0.07}, "threshold_shift_V": -1.125, "largest_force_left_eV_per_angstrom": 1.346, "dopants": {"Tb": {"effective_coordination_number": 4.99, "oxygen_bond_angstrom": 2.265, "share_of_its_oxygens_on_Si": 0.47, "share_of_its_oxygens_on_Hf": 0.58}, "Tm": {"effective_coordination_number": 4.72, "oxygen_bond_angstrom": 2.177, "share_of_its_oxygens_on_Si": 0.74, "share_of_its_oxygens_on_Hf": 0.32}}, "Si_O_Si_bridges": 38, "oxygens_on_one_Si": 20, "O_O_bonds": 0}, "structure_from_the_learned_potentials": {"cell_angstrom": [10.5, 10.5, 29.0], "elements": "Si Si O O O O Si Si O Si Si Si O O Si O O O O O Si Si Si O Si Si O O Si Si O Si O O O O O Si Si O O O O O O O O O O O Si O Si O O O Si O O O Si O O O O O O O O Si Si O O O O O O O O Hf Hf O Hf Hf O O Hf O O Hf Hf O O O Hf O O O O O O O Hf O O Hf Hf Hf Hf O O Hf Hf O O O Hf Hf O O O O O O Hf O O Hf Hf O O O O Hf O O Hf O O O Hf O Hf O O O Tb O O Tm Tm O Tb O O O Tm O O Tb Tm O O Tb", "tags": "01010001011101111101010101100000111011110001101110110101101000011001101012222211222222211221121212121111111222211221222111212212121221111122111111111111111111111111", "positions_angstrom": [[0.085, 1.847, 6.174], [0.138, 9.329, 9.748], [5.733, 1.923, 8.836], [4.323, 2.558, 12.48], [9.48, 2.924, 5.543], [9.494, 8.159, 6.114], [8.336, 3.964, 6.17], [1.091, 7.105, 16.435], [6.788, 7.422, 5.884], [5.021, 3.484, 11.347], [6.81, 1.64, 10.018], [3.196, 2.404, 13.652], [6.843, 3.628, 5.595], [3.593, 6.788, 10.888], [5.107, 7.543, 10.785], [5.369, 4.947, 11.993], [0.305, 7.314, 17.887], [9.354, 9.211, 16.302], [8.656, 5.58, 6.065], [5.386, 7.742, 18.161], [0.212, 9.227, 6.465], [10.304, 5.056, 10.623], [4.4, 2.756, 8.442], [9.088, 6.013, 10.215], [8.275, 7.118, 6.546], [8.229, 7.329, 9.773], [1.138, 8.304, 10.593], [4.267, 8.167, 5.103], [3.259, 9.254, 5.853], [3.869, 7.798, 8.221], [1.657, 8.867, 5.742], [5.261, 3.991, 5.856], [6.017, 4.068, 14.449], [7.71, 5.593, 13.35], [9.118, 8.669, 10.092], [4.216, 2.88, 5.231], [5.118, 8.455, 12.077], [9.748, 1.7, 14.689], [4.883, 3.923, 15.584], [4.062, 3.409, 9.949], [1.594, 2.156, 5.625], [10.28, 0.24, 5.978], [2.362, 7.375, 8.649], [4.914, 8.235, 9.35], [0.134, 6.291, 15.298], [8.092, 7.309, 8.166], [8.364, 1.751, 9.472], [3.429, 3.74, 14.711], [6.501, 2.89, 11.021], [3.715, 9.208, 7.423], [6.102, 5.397, 13.45], [6.806, 7.265, 10.613], [5.203, 6.975, 5.782], [5.101, 2.511, 16.389], [8.313, 3.641, 7.75], [8.409, 1.061, 15.366], [8.191, 9.903, 15.431], [0.012, 2.103, 7.776], [0.234, 0.281, 10.453], [4.516, 6.73, 7.222], [3.172, 1.799, 5.902], [5.078, 5.465, 5.156], [3.427, 1.845, 7.513], [1.247, 5.679, 10.29], [10.148, 3.575, 9.837], [3.462, 0.288, 5.346], [4.916, 3.97, 7.468], [3.38, 1.119, 14.618], [6.728, 0.271, 10.793], [9.313, 2.744, 8.644], [2.106, 7.05, 10.215], [0.502, 9.185, 8.084], [0.38, 0.528, 14.638], [4.282, 4.203, 22.085], [1.806, 2.448, 23.842], [4.615, 5.953, 23.896], [9.864, 2.446, 23.897], [1.806, 5.95, 23.843], [8.132, 0.618, 18.254], [9.407, 5.903, 18.675], [3.172, 9.45, 22.369], [7.055, 9.452, 23.841], [5.76, 7.699, 23.471], [0.508, 4.195, 23.472], [4.282, 0.701, 22.085], [1.754, 7.701, 21.884], [0.507, 7.697, 23.471], [2.871, 7.824, 18.341], [9.355, 2.326, 13.235], [0.51, 0.696, 23.472], [8.423, 9.449, 22.369], [3.914, 9.649, 16.304], [2.896, 5.984, 20.174], [9.534, 0.698, 22.084], [6.766, 0.723, 19.701], [7.005, 7.696, 21.884], [2.912, 2.364, 20.17], [1.806, 9.448, 23.842], [8.14, 4.335, 18.222], [7.056, 5.952, 23.844], [0.31, 4.389, 18.062], [2.877, 9.405, 20.297], [6.869, 4.169, 19.802], [8.123, 9.45, 20.172], [5.622, 2.64, 19.476], [1.544, 7.657, 19.82], [3.905, 2.25, 18.314], [3.171, 5.952, 22.37], [5.757, 0.699, 23.472], [4.614, 9.449, 23.896], [7.052, 2.448, 23.841], [4.21, 9.374, 18.586], [9.332, 9.47, 18.368], [9.865, 5.947, 23.894], [1.755, 4.2, 21.886], [5.623, 5.743, 19.584], [8.421, 2.446, 22.37], [8.422, 5.947, 22.369], [4.612, 2.453, 23.897], [2.372, 2.278, 16.882], [2.823, 0.441, 18.365], [2.103, 8.441, 13.289], [9.532, 4.195, 22.085], [8.1, 2.423, 20.218], [3.172, 2.452, 22.369], [7.004, 0.699, 21.885], [0.248, 0.538, 17.942], [5.757, 4.201, 23.473], [4.055, 6.106, 18.222], [7.002, 4.201, 21.886], [0.336, 5.934, 20.1], [1.755, 0.702, 21.884], [9.533, 7.698, 22.082], [6.756, 7.68, 19.715], [0.321, 9.324, 19.808], [8.27, 7.611, 18.358], [1.583, 4.19, 19.779], [0.42, 2.444, 19.852], [4.283, 7.701, 22.083], [9.864, 9.447, 23.896], [1.41, 0.635, 19.781], [6.774, 9.732, 16.132], [5.253, 0.481, 15.756], [5.641, 9.461, 20.026], [8.124, 5.945, 20.286], [2.393, 6.148, 16.589], [1.633, 4.118, 16.272], [10.135, 3.069, 15.553], [4.87, 5.101, 16.657], [9.397, 4.65, 13.973], [6.811, 9.634, 12.464], [1.438, 8.592, 15.92], [0.251, 8.75, 14.099], [3.076, 4.208, 18.359], [1.769, 2.495, 12.931], [10.346, 4.553, 12.14], [1.906, 0.289, 16.275], [5.315, 0.599, 18.074], [5.514, 10.25, 13.923], [4.026, 8.398, 14.084], [0.224, 2.105, 11.632], [5.25, 6.605, 14.044], [8.424, 9.343, 13.889], [9.448, 2.44, 18.239]]}, "structure_after_r2SCAN": {"cell_angstrom": [10.5, 10.5, 29.0], "elements": "Si Si O O O O Si Si O Si Si Si O O Si O O O O O Si Si Si O Si Si O O Si Si O Si O O O O O Si Si O O O O O O O O O O O Si O Si O O O Si O O O Si O O O O O O O O Si Si O O O O O O O O Hf Hf O Hf Hf O O Hf O O Hf Hf O O O Hf O O O O O O O Hf O O Hf Hf Hf Hf O O Hf Hf O O O Hf Hf O O O O O O Hf O O Hf Hf O O O O Hf O O Hf O O O Hf O Hf O O O Tb O O Tm Tm O Tb O O O Tm O O Tb Tm O O Tb", "tags": "01010001011101111101010101100000111011110001101110110101101000011001101012222211222222211221121212121111111222211221222111212212121221111122111111111111111111111111", "positions_angstrom": [[0.085, 1.847, 6.174], [0.138, 9.284, 9.716], [5.733, 1.923, 8.836], [3.869, 2.028, 12.201], [9.48, 2.924, 5.543], [9.494, 8.159, 6.114], [8.336, 3.964, 6.17], [0.851, 6.32, 16.112], [6.788, 7.422, 5.884], [4.799, 3.028, 11.336], [6.792, 1.433, 9.942], [2.974, 1.825, 13.54], [6.843, 3.628, 5.595], [3.62, 6.668, 10.832], [5.073, 7.504, 10.772], [5.12, 4.448, 12.02], [0.065, 6.538, 17.554], [9.058, 8.353, 15.931], [8.656, 5.58, 6.065], [5.131, 6.934, 17.829], [0.212, 9.227, 6.465], [10.242, 4.975, 10.66], [4.4, 2.756, 8.442], [9.0, 5.92, 10.258], [8.275, 7.118, 6.546], [8.214, 7.27, 9.774], [1.217, 8.385, 10.569], [4.267, 8.167, 5.103], [3.259, 9.254, 5.853], [3.869, 7.798, 8.221], [1.657, 8.867, 5.742], [5.261, 3.991, 5.856], [6.044, 3.493, 14.353], [7.497, 5.189, 13.153], [9.171, 8.55, 10.122], [4.216, 2.88, 5.231], [5.036, 8.287, 12.171], [9.504, 0.965, 14.421], [4.87, 3.224, 15.436], [3.94, 3.258, 9.922], [1.594, 2.156, 5.625], [10.28, 0.24, 5.978], [2.362, 7.375, 8.649], [4.865, 8.273, 9.384], [-0.19, 5.492, 15.069], [8.092, 7.309, 8.166], [8.356, 1.842, 9.559], [3.44, 3.065, 14.587], [6.281, 2.36, 11.182], [3.715, 9.208, 7.423], [5.932, 4.869, 13.399], [6.763, 7.238, 10.591], [5.203, 6.975, 5.782], [5.012, 1.794, 16.203], [8.313, 3.641, 7.75], [8.212, 0.278, 15.142], [7.925, 9.126, 15.08], [0.012, 2.103, 7.776], [0.175, 0.258, 10.349], [4.516, 6.73, 7.222], [3.172, 1.799, 5.902], [5.078, 5.465, 5.156], [3.427, 1.845, 7.513], [1.147, 5.72, 10.412], [10.209, 3.578, 9.763], [3.462, 0.288, 5.346], [4.916, 3.97, 7.468], [3.096, 0.394, 14.289], [6.878, -0.059, 10.343], [9.313, 2.744, 8.644], [2.094, 7.038, 10.263], [0.502, 9.185, 8.084], [0.132, -0.214, 14.273], [3.976, 3.352, 21.72], [1.5, 1.597, 23.478], [4.309, 5.102, 23.532], [9.559, 1.595, 23.533], [1.5, 5.1, 23.479], [7.847, -0.24, 17.871], [9.143, 5.077, 18.304], [2.866, 8.599, 22.005], [6.749, 8.601, 23.477], [5.454, 6.848, 23.107], [0.202, 3.344, 23.108], [3.976, -0.15, 21.721], [1.448, 6.85, 21.52], [0.201, 6.846, 23.107], [2.605, 7.018, 17.976], [9.098, 1.755, 13.035], [0.205, -0.155, 23.108], [8.117, 8.598, 22.005], [3.679, 8.916, 15.871], [2.608, 5.164, 19.819], [9.229, -0.154, 21.72], [6.504, -0.102, 19.35], [6.699, 6.846, 21.52], [2.614, 1.529, 19.824], [1.5, 8.597, 23.478], [7.872, 3.517, 17.843], [6.75, 5.101, 23.48], [0.073, 3.603, 17.677], [2.596, 8.571, 19.931], [6.597, 3.344, 19.438], [7.85, 8.619, 19.806], [5.33, 1.823, 19.176], [1.271, 6.846, 19.46], [3.631, 1.452, 18.023], [2.865, 5.101, 22.006], [5.451, -0.152, 23.108], [4.308, 8.598, 23.532], [6.746, 1.597, 23.477], [3.957, 8.562, 18.231], [9.066, 8.63, 18.012], [9.559, 5.096, 23.53], [1.449, 3.348, 21.522], [5.359, 4.949, 19.322], [8.116, 1.595, 22.006], [8.116, 5.096, 22.005], [4.306, 1.602, 23.533], [2.144, 1.493, 16.54], [2.562, -0.372, 18.016], [1.788, 7.305, 12.939], [9.226, 3.344, 21.721], [7.813, 1.589, 19.839], [2.866, 1.601, 22.005], [6.698, -0.152, 21.521], [-0.008, -0.324, 17.554], [5.451, 3.35, 23.109], [3.807, 5.301, 17.964], [6.696, 3.35, 21.522], [0.058, 5.107, 19.741], [1.449, -0.149, 21.52], [9.227, 6.847, 21.718], [6.489, 6.848, 19.362], [0.034, 8.5, 19.471], [8.01, 6.78, 18.002], [1.286, 3.367, 19.4], [0.14, 1.611, 19.425], [3.977, 6.85, 21.719], [9.559, 8.596, 23.532], [1.124, -0.199, 19.414], [6.443, 8.874, 15.618], [5.077, -0.154, 15.438], [5.368, 8.635, 19.685], [7.864, 5.094, 19.916], [2.157, 5.364, 16.204], [1.411, 3.322, 15.846], [9.834, 2.261, 15.402], [4.818, 4.359, 16.532], [9.012, 4.057, 13.91], [6.733, 9.582, 12.252], [1.204, 7.793, 15.525], [-0.077, 7.972, 13.758], [2.821, 3.402, 18.016], [1.426, 2.211, 13.229], [10.144, 4.278, 12.113], [1.673, -0.478, 15.931], [5.059, -0.21, 17.755], [5.716, 10.622, 13.628], [3.586, 7.55, 13.938], [0.088, 1.974, 11.577], [5.014, 5.982, 14.055], [8.242, 8.689, 13.515], [9.184, 1.614, 17.77]]}, "notes_on_the_results": {"known_limit": "Where our DFT code holds a lanthanide's 4f shell in the core, it uses pslibrary's PAW files with an added f projector. That projector was set by agreement with VASP, so a repeat in VASP isn't wholly independent. "}, "run_times": ["melt and quench of 2 cells with the learned potential PET-MAD, 64 runs (164 atoms): 1,967 to 5,433 s each on 4 vCPUs (AMD EPYC, Intel Xeon).", "r²SCAN relaxation in our DFT code, 128 runs (164 atoms): 155 to 978 s each on 16 vCPUs (AMD EPYC, Intel Xeon).", "HSE06 single point in our DFT code, 4 runs (164 atoms): 608 to 1,750 s each on 16 vCPUs (AMD EPYC, Intel Xeon)."]}